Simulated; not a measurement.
{"material": "amorphous Si₇₁La₂₁B₈ oxynitride with 67% N", "nominal_atomic_percent": {"B": 3.35, "La": 8.79, "N": 38.96, "O": 19.19, "Si": 29.71}, "how_its_cells_were_made": "The learned potential PET-MAD-S 1.6 cooled 6 melts of about 99 atoms (starting temperature 3900 to 4300 K) at 110 to 120 K/ps, with its pressure corrected to DFT's, to 45% of their starting temperature, and then to 300 K in a few ps. VASP, in r²SCAN+rVV10 without spin, then relaxed each glass's atoms and volume at 0 K. Springs kept the hot anions from pairing. So fast a quench leaves more disorder than a real glass has, and the composition may really crystallise or unmix.", "caution": "Some of these results are doubtful; see the notes after them.", "cell": "Number 5 of 6. One cell's values scatter about the glass's.", "atoms_in_the_cell": {"B": 4, "La": 9, "N": 39, "O": 19, "Si": 29}, "structure": {"method": "A learned potential's quench, last relaxed in r²SCAN+rVV10 by our DFT code.", "cubic_cell_side_angstrom": 11.117, "positions_angstrom": {"B": [[9.84, 3.1, 9.31], [2.74, 8.41, 9.49], [8.32, 6.13, 0.15], [5.78, 0.22, 8.72]], "La": [[5.64, 9.18, 3.84], [4.2, 6.45, 1.37], [0.19, 8.27, 7.28], [0.89, 1.82, 10.74], [2.37, 4.6, 5.97], [5.37, 2.36, 5.88], [4.81, 8.45, 7.63], [1.3, 9.64, 1.66], [7.88, 10.46, 6.75]], "N": [[10.75, 4.13, 9.89], [1.54, 8.08, 5.1], [8.62, 1.15, 2.93], [8.67, 0.03, 9.23], [4.37, 0.31, 8.79], [8.4, 4.74, 0.51], [3.47, 7.54, 10.16], [6.26, 11.01, 2.45], [10.2, 10.64, 7.0], [2.49, 10.81, 10.81], [9.29, 8.15, 5.58], [7.54, 9.64, 0.25], [10.41, 2.01, 8.52], [6.57, 8.62, 6.22], [8.57, 9.22, 2.88], [1.85, 5.97, 8.35], [8.76, 7.19, 0.98], [2.07, 1.13, 8.2], [5.81, 4.03, 10.11], [3.28, 4.91, 10.64], [4.41, 3.74, 1.61], [10.21, 2.69, 0.91], [8.42, 3.09, 9.48], [7.68, 1.3, 0.27], [3.62, 2.14, 10.42], [10.32, 6.47, 8.55], [1.58, 10.72, 5.84], [10.44, 10.31, 4.19], [8.46, 8.47, 8.71], [0.22, 1.71, 5.89], [10.8, 7.58, 3.08], [2.33, 9.19, 8.48], [0.39, 4.17, 7.18], [0.23, 10.71, 9.58], [10.36, 0.05, 1.41], [6.57, 1.34, 8.39], [7.99, 6.19, 7.08], [4.08, 3.27, 7.86], [6.07, 7.9, 1.91]], "O": [[6.34, 10.02, 8.9], [7.44, 4.38, 5.04], [5.26, 11.05, 0.13], [6.78, 0.55, 4.98], [4.6, 5.85, 8.35], [9.0, 3.37, 6.69], [3.02, 2.04, 5.78], [6.17, 2.46, 3.44], [7.78, 6.06, 9.87], [6.32, 5.01, 2.79], [2.29, 7.44, 2.43], [4.47, 4.05, 4.43], [8.96, 5.56, 3.21], [10.81, 5.45, 1.3], [2.69, 10.01, 3.41], [7.1, 6.85, 4.5], [6.5, 4.09, 7.4], [1.44, 5.53, 4.15], [3.93, 9.33, 5.65]], "Si": [[3.97, 0.43, 10.53], [8.7, 6.84, 8.55], [9.77, 8.65, 4.06], [7.89, 9.66, 9.7], [9.2, 1.41, 1.28], [7.47, 4.24, 10.29], [10.22, 0.25, 8.56], [1.85, 1.18, 6.45], [6.99, 1.03, 3.41], [1.83, 10.69, 9.16], [7.48, 5.45, 3.81], [4.27, 3.64, 11.09], [7.88, 4.55, 6.61], [7.77, 7.47, 5.89], [3.15, 5.97, 9.39], [3.57, 1.9, 8.65], [11.03, 0.0, 5.6], [9.86, 6.46, 2.17], [7.76, 1.47, 9.6], [1.31, 7.07, 3.74], [0.31, 5.21, 8.54], [2.44, 9.52, 4.96], [7.63, 8.45, 1.51], [5.25, 4.32, 8.48], [6.71, 11.06, 0.85], [10.56, 2.83, 6.96], [10.08, 4.27, 0.42], [5.24, 3.76, 3.02], [9.48, 10.76, 2.82]]}}, "density": {"method": "The volume that VASP's r²SCAN+rVV10 gave after the learned potential's quench.", "known_error": "It was 4% from the measured density (root mean square) in 45 oxide glasses and dense films.", "g_per_cm3": 3.57}, "thermal_conductivity": {"method": "Calculated by the harmonic theory of Allen and Feldman, in r²SCAN+rVV10 without spin, by our plane-wave PAW DFT code. That relaxed the cell's atoms again at its volume, to 0.003 eV/Å, and found its force constants by perturbation theory, at 500 eV and Γ. They were interpolated to 4×4×4 wavevectors, with the long-ranged forces of the Born charges. A mode's diffusivity sums its couplings to the others by the heat flux, and we gave that sum's delta function a Gaussian's standard deviation of 1.6 meV, which is four spacings of the lower half of the modes. The modes have Bose–Einstein statistics, and the structure is frozen at every temperature. Anharmonicity, the long free paths of sound waves, any electrons' heat and a film's interfaces are left out.", "known_error": "It usually reads low, and it failed its check on films. For about 55 bulk oxide glasses at room temperature, it gave a median 0.8 of the measured value, and 0.65 to 1.1 for eight in ten. About a quarter of those were measured as diffusivities, which we multiplied by our own heat capacities. For 19 oxide and nitride films the median was 0.8 too, but that range was 0.5 to 1.6, and it predicted the changes between one laboratory's films no better than assuming none. In–Zn and In–Ga–Zn oxides read 0.45 to 0.75, and no oxide of Hf or Zr could be checked. Other temperatures are nearly unchecked, and the cold values can be much lower still, as Si₃N₄'s was at 100 K.", "at_300_k_w_per_m_k": 0.778, "along_x_y_and_z_at_300_k_w_per_m_k": [0.702, 0.891, 0.741], "by_temperature_w_per_m_k": {"100 K": 0.332, "150 K": 0.495, "200 K": 0.618, "250 K": 0.709, "300 K": 0.778, "400 K": 0.871, "500 K": 0.927, "600 K": 0.963}}, "dielectric_response": {"method": "Perturbation theory in r²SCAN+rVV10 by our DFT code, on a shifted 2×2×2 mesh, with the ions' part from the harmonic modes at Γ. One soft mode can dominate that part in a cell.", "known_error": "These weren't themselves checked against measurements. In 356 oxide cells both constants were a median 2% above those of a method in VASP, whose static constant erred by about 25% against measured oxides. That one was 1.6 to 1.8 times too high for five of nine films with much La or Zr, and only 0.4 to 0.6 of the four highest measured constants, those of Nb₂O₅, SrTa₂O₆, LaLuO₃ and a bismuth borate.", "electronic_dielectric_constant": 3.72, "static_dielectric_constant": 11.8, "mean_born_charges_e": {"B": 1.84, "La": 3.9, "N": -2.43, "O": -2.11, "Si": 3.18}}, "notes_on_the_results": {"caution": ["In this cell, as last relaxed in r²SCAN+rVV10 by our DFT code, boron has only two neighbours within 2 Å at 1 of 4 sites. The learned potential's fast quench often leaves such atoms, which a real glass needn't have. In r²SCAN+rVV10, cells with them typically have a harmonic mode at 1,800 to 2,100 cm⁻¹, which cells without them lack."]}, "run_times": ["r²SCAN+rVV10 relaxation, perturbation theory with a field and Allen–Feldman sums in our DFT code (100 atoms): 514 s on 16 vCPUs (AMD EPYC)."]}